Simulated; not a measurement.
{"formula": "MnRhIr2", "space_group": "I-4m2", "property": "Bader charges", "method": {"name": "r²SCAN, with Bader's analysis of the density", "program": "our DFT code", "known_error": "In our tests on over 100 crystals, our DFT code's and VASP's mean charges of an element differed by 0.01 e in the median, and by about 0.3 e at most, in perchlorates, where our DFT code's match a calculation with all the electrons."}, "notes": ["Sites are numbered by element in the order of the structure's list, and are given only where an element's atoms differ by 0.05 e or more.", "A Bader charge is not an oxidation state: in a salt it's usually smaller, and in an alloy it also counts how the atoms share the space.", "Our own script averages the atoms' charges, and gives any maximum of the density on a bond between two like atoms of a non-metal or metalloid to those atoms.", "Electrons between the atoms, as in an electride, count as an atom's unless the density has a maximum there.", "The values leave out spin–orbit coupling.", "The remaining notes are on the crystal's structure and ground state.", "r²SCAN can give a metal moments that are too large, or that the real one lacks, and can choose the wrong order."], "structure": {"cell": {"a": 3.808, "c": 7.649}, "sites": [["Mn", "2a", 0, 0, 0], ["Rh", "2c", 0, 0.5, 0.25], ["Ir", "2b", 0, 0, 0.5], ["Ir", "2d", 0, 0.5, 0.75]], "relaxed_in": "r²SCAN", "starting_structure": "a calculated one from the Alexandria database"}, "values": {"mean_charges_e": {"Mn": 0.97, "Rh": -0.16, "Ir": -0.41}, "charges_of_unlike_sites_e": {"Ir1": -0.37, "Ir2": -0.44}, "mean_basin_volumes_Å3": {"Mn": 9.3, "Rh": 14.0, "Ir": 16.1}}, "ground_state": {"method": "r²SCAN", "program": "our DFT code", "energy_above_hull_meV_per_atom": 6, "magnetic_order": "antiferromagnetic"}, "run_times": {"this_property": ["Our DFT code, r²SCAN single point with Bader charges (8 atoms, 810 k-points, spin-polarised): 2.5 min on 4 vCPUs (Intel Xeon)."]}}